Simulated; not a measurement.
{"formula": "Ba3Sr2Ca2", "space_group": "C2/m", "property": "orbital make-up of the electronic states", "method": {"name": "r²SCAN, with Löwdin's projections of the states", "program": "our DFT code", "known_error": "In our tests on 61 crystals, our DFT code and VASP agreed within 0.05 eV on a centre and 1 point on a share nine times in ten, but another choice of orbitals often changes a share by 10 to 60% of itself, and typically moves a centre by 0.1 eV, or by 0.3 for an early metal's d and 0.7 for a metal's p."}, "notes": ["Our DFT code projects the states on free atoms' orbitals, made orthogonal by Löwdin's method, and our own script averages over energy, so counts and shares are approximate.", "A shell's centre is the mean energy of the middle 80% of its filled states, over all its element's atoms, and its marks are the means around their 10% and 90% points. Its count includes its share of the bonds, so a formally empty shell has one too.", "Energies are from the Fermi level, and states are counted down to −17 eV. A shell may have gaps between its marks, so its centre is a mean and needn't be a level. Weight in a distant band can pull a mark far out, and the centre too.", "Densities of states are of both spins, and are converged to about 5%, except beside narrow peaks and in dips. Those at the Fermi level are averaged over about 0.1 eV, so beside a steep edge they take in its tail.", "The rest of the states lies in shells that aren't named, such as most elements' outer s, or in no orbital, as between the atoms. Most metals' empty p shells aren't projected on, so their neighbours' counts and shares take in part of that weight.", "The empty d shells of Ba, Sr and Ca are projected on for the shares, and not for the counts.", "The d shells of Ba, Sr and Ca are wide enough to take in part of the neighbours' states, so their weight at the Fermi level can be too high.", "These states are calculated without spin–orbit coupling, which would split Ba 5p."], "caution": "The crystal's structure or ground state is in some doubt; see the notes after the results.", "values": {"filled_shells": {"Ba 5p": {"electrons_per_atom": 6.0, "centre_eV": -14.62, "lower_mark_eV": -14.8, "upper_mark_eV": -14.5}}, "states_at_the_fermi_level_per_eV_per_atom": 0.33, "mean_states_per_eV_per_atom_in_ranges_from_the_fermi_level": {"−1.5 to 0 eV": 0.95, "−0.3 to 0 eV": 0.97, "0 to 0.3 eV": 0.79, "0 to 1.5 eV": 1.71}, "shares_at_the_fermi_level_percent": {"Ba 5d": 46, "Sr 4d": 21, "Ca 3d": 14, "the rest": 19}, "states_at_the_fermi_level_per_eV_per_atom_of_its_element": {"Ba 5d": 0.36, "Sr 4d": 0.24, "Ca 3d": 0.16}}, "structure": {"cell": {"a": 15.594, "b": 4.785, "c": 10.806, "beta": 97.57}, "sites": [["Ba", "2a", 0, 0, 0], ["Ba", "4i", 0.2707, 0, 0.8403], ["Sr", "4i", 0.1375, 0, 0.4396], ["Ca", "4i", 0.4404, 0, 0.2994]], "relaxed_in": "r²SCAN", "starting_structure": "a calculated one from the Alexandria database"}, "ground_state": {"method": "r²SCAN", "program": "our DFT code", "energy_above_hull_meV_per_atom": 16, "magnetic_order": "ferrimagnetic", "kind_of_order_is_decided_in_this_method": false}, "notes_on_the_results": {"notes": ["Within 1.5 eV of the Fermi level the density of states, per eV and atom and averaged over about 0.1 eV, is highest (2.23) at +1.20 eV. Within 1.5 eV of the Fermi level it is lowest (0.33) at the Fermi level.", "The remaining notes are on the crystal's structure and ground state.", "The magnetic order is undecided, since a rougher run with opposed spins, which are slight within the atomic spheres, ended near or below parallel spins and wasn't followed up. DFT often gives a metal weak moments that the real one lacks, so this one's may not be real.", "In its magnetic order, a distortion shifts atoms by up to 0.02 Å, which is averaged out in the structure that is given."]}, "run_times": {"this_property": ["Our DFT code, r²SCAN single point with density of states, 2 runs (7 atoms, 256 k-points, 1,350-point k-mesh for the density of states, spin-polarised): 11 to 19 min each on 16 vCPUs (AMD EPYC).", "Our DFT code, r²SCAN single point with density of states, 2 runs (7 atoms, 720 k-points, 1,350-point k-mesh for the density of states, spin-polarised): 21 to 24 min each on 32 vCPUs (AMD EPYC).", "Together these used 32 vCPU-hours.", "Of these, the runs added for the analysis of the shells (methods run: r²SCAN) used 15 vCPU-hours.", "Of these, the runs added for the analysis of the Fermi level (methods run: r²SCAN) used 16 vCPU-hours.", "A calculation may also rest on runs that weren't added for it."]}}